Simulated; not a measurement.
{"formula": "Hf2N2S", "space_group": "P-3m1", "property": "point defect", "of": {"defect": "N vacancy"}, "method": {"name": "HSE06 supercell at one k-point, with the atoms held where r²SCAN left them after a search in PBEsol, and corrected for its size", "program": "VASP 6.6.1, with our DFT code for the band gap and the permittivities, and pydefect 0.10.1 for the correction", "known_error": "Seven anion vacancies' levels were 0.5 eV from measured ones on average."}, "notes": ["Charges from +3 to +1 were calculated, in a supercell of 60 atoms whose images lie 9.6 Å apart. There, at one mean-value k-point, away from Γ, VASP relaxed five defect structures with PBEsol, and then, with r²SCAN, the best at each charge that the defect held. A relaxation stops, often at its first step in the second functional, once it is predicted to gain under 4 meV more in the first or 8 meV in the second, and that gain is counted. One that runs out of steps may have up to 50 meV left. The size correction (after Kumagai and Oba) uses a static permittivity of 21 to 25 by axis.", "VASP then ran HSE06 on three of the defect's structures and on the perfect cell, with the atoms held. Those are the states that were stable in r²SCAN or might become so, and the hybrid hasn't tested any other charge. The valence-band top is the perfect cell's highest level, moved by r²SCAN's step from its k-point to the true top, and the gap of 1.8 eV is HSE06's by our DFT code. These values leave out spin–orbit coupling, which hardly changes the ground state's gap.", "The remaining notes are on the crystal's structure and ground state.", "A real form can lie above another if it is made at high pressure or temperature. DFT can also misrank two forms, as r²SCAN puts rutile above anatase, and hcp Co above bcc.", "The gap in r²SCAN is typically 20 to 30% too narrow, by our tests."], "caution": "Some of these results are doubtful; see the notes after them.", "values": {"host_band_gap_eV": 1.76, "stable_charges": [3, 2, 1, 0], "further_charges_may_be_stable": true, "transition_levels": [{"charges": "+3/+2", "above_valence_band_eV": 0.44, "below_conduction_band_eV": 1.33}, {"charges": "+2/+1", "above_valence_band_eV": 0.59, "below_conduction_band_eV": 1.17}, {"charges": "+1/0", "above_valence_band_eV": 1.75, "below_conduction_band_eV": 0.01, "kind": "shallow donor"}]}, "structure": {"cell": {"a": 3.579, "c": 6.418}, "sites": [["Hf", "2d", "1/3", "2/3", 0.2966], ["N", "2d", "1/3", "2/3", 0.6342], ["S", "1a", 0, 0, 0]], "relaxed_in": "r²SCAN", "starting_structure": "a calculated one from the Materials Project"}, "ground_state": {"method": "r²SCAN", "program": "our DFT code", "energy_above_hull_meV_per_atom": 15, "magnetic_order": "none"}, "notes_on_the_results": {"notes": ["As the Fermi level rises through the gap, the defect's charge goes from +3 to +2, then +1, then 0. (+3/+2) lies 0.44 eV above the valence-band top and 1.33 eV below the conduction-band bottom. (+2/+1) lies 0.59 eV above the valence-band top and 1.17 eV below the conduction-band bottom. (+1/0) is shallow: no supercell had that charge, and a hydrogen-like model with a calculated band mass of 0.44 free-electron masses binds it by roughly 0.012 eV. No negative state was found to be stable in the gap.", "Counting from the valence-band top, the study from r²SCAN's energies, in the same gap, has (+3/+2) at 0.35 eV; (+2/+1) at 0.56 eV; (+1/0) shallow, about 0.012 eV from the conduction-band bottom by a hydrogen-like model.", "At a charge of +3, its 4 nearest Hf (at first 2.11 to 2.17 Å away) move about 0.25 Å outwards. At a charge of +2, with one unpaired electron and 67% of the atoms' spin on three Hf, its 4 nearest Hf (at first 2.11 to 2.17 Å away) move about 0.15 Å outwards. At a charge of +1, its 4 nearest Hf (at first 2.11 to 2.17 Å away) move about 0.05 Å outwards.", "No run was made at a charge of 0, so a deeper state there isn't ruled out. No run was made at a negative charge, since the search stops where PBEsol shows no level of the defect's own for more electrons, so such a state isn't ruled out. No search was made for a distortion that traps its electron on the host's atoms, and one so light is taken to stay free.", "A shallow level's depth isn't the hybrid's own, since the model takes its mass and permittivity from the study in r²SCAN. The charge +2 is stable by only 0.07 eV, which is within this method's error, so it may not be stable at all.", "The remaining notes are on the crystal's structure and ground state.", "The crystal lies 15 meV per atom above another structure of this formula, one built by analogy with a form of Zr₂N₂S, in space group P6_3/mmc."]}, "run_times": {"this_property": ["Our DFT code, r²SCAN single point (5 atoms, 196 k-points): 5 s on 4 vCPUs (AMD EPYC).", "Our DFT code, HSE06 single point (5 atoms, 243 k-points): 13 s on 16 vCPUs (AMD EPYC).", "Our DFT code, r²SCAN single point with band energies (5 atoms, 320 k-points, bands at 4 k-points): 5 s on 4 vCPUs (AMD EPYC).", "Our DFT code, r²SCAN DFPT Γ-point phonons, permittivity and Born charges with their ground state (5 atoms, 243 k-points, further k-points of its own for the field's response): 32 s on 4 vCPUs (AMD EPYC).", "pydefect, finite-size charge corrections, 11 runs: 2 to 3 s each on 4 vCPUs (AMD EPYC), summing to 26 s.", "Its runs, timed or not, include those on the perfect crystal, and the semilocal search for the defect's structures."]}}